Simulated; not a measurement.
{"subject": "Diffusion of one Co adatom on Mo(110) with W in a quarter of its top layer", "series": ["Adatoms on Mo(110) with W in a quarter of its top layer, in which the adatom changes", "Co adatoms on Mo(110), with a solute in a quarter of its top layer, in which the solute changes"], "substrate": "The cell has Mo₆₀W₄ and one adatom, in 10.89 × 10.89 Å at 109°, and is 22.2 Å high. It was cut from the bcc crystal (a = 3.143 Å in r²SCAN+rVV10), with close-packed rows along x, and its lowest 32 atoms are held. The added element's arrangement is a chosen model, p(2×2), and wasn't compared with others, such as mixed, clustered or misfitted ones. The clean slab was relaxed in each semilocal method, also from one random shake, which found nothing lower by over 0.02 eV. No other reconstruction was tried, whatever the real face does.", "method": {"r²SCAN+rVV10": "Plane-wave PAW in the DFT code, with a cutoff of 510 eV (the middle of a smooth one), 3 × 3 k-points centred on Γ, Gaussian smearing of 0.15 eV extrapolated to zero, and a dipole correction. Spin is collinear, with a free moment. Each site and saddle is converged to 0.03 eV/Å on DFT's own forces, and each saddle's DFT curvature along its path is negative or nearly zero, unless a doubt says otherwise. Forces had an SCF tolerance of 1e-6 eV an atom, which is looser than the default. Each energy had the default, and the program's search for lower electronic states.", "PBEsol": "Converged in the same way at its own lattice constant (-0.4%), with a cutoff of 420 eV. Its points began at r²SCAN+rVV10's, and it had no search of its own for other sites or paths.", "RPBE": "Converged in the same way at its own lattice constant (+1.0%), with a cutoff of 420 eV. Its points began at r²SCAN+rVV10's, and it had no search of its own for other sites or paths.", "search": "The learned potential PET-OMat-S v1.0.0, corrected to this case's 25 r²SCAN+rVV10 points, proposed the structures. From 14 unlike places it found 2 sites and traced 5 paths between sites, and 5 exchanges with one surface atom, of which DFT followed the lowest if it came within about 0.6 eV of the hops. Every energy here is DFT's, but which sites a saddle joins, and the stability of each point in other directions, rest on that corrected potential. An exchange that DFT didn't follow can still end far below the adatom's lowest site.", "left_out": "The energies have no zero-point or thermal part, and no spin–orbit coupling. The cell is neutral, and the surface has no defects but those named."}, "known_errors": ["No measurement on a strained, capped, alloyed or partly covered metal was compared. Against 87 measured barriers on flat faces, mostly of metals, r²SCAN+rVV10's median error is 26% (0.08 eV), more often too high than too low, which misses our mark of 20%. Between cases that share an adatom or a substrate and differ by over 0.1 eV, it has the right order in 169 of 186 pairs, with a mean error of 47% of the mean difference. The measurements have errors too, and those of different laboratories sometimes differ severalfold. On the 67 that all three have, the median errors are 25% in r²SCAN+rVV10, 26% in PBEsol and 19% in RPBE.", "Against 26 measured adsorption energies of metal atoms, nearly all on metals, r²SCAN+rVV10's median error is 26% (0.53 eV; always guessing the measured median gives 15%), and it binds too strongly in 21. That misses our mark of 10%.", "A harder search from other starts, begun on another potential, was made for 24 random cases of this sort. It changed none of 31 barriers by over 0.03 eV, and 2 more had a value in only one of the searches. Rearranged structures are only met by chance, and it met one over 0.1 eV below the usual search's lowest in 1 of those cases. In one its lowest site was 1.6 eV (20%) higher.", "In 15 random cases on flat metals, two more layers with a finer k-mesh and more vacuum changed barriers by a mean of 0.01 eV (2% of their mean size) and at most 0.03 eV, and adsorption energies by a mean of 0.04 eV (1% or less of their mean size) and at most 0.14 eV. In 1 case the larger cell gave no barrier. In one more the two cells' lowest sites were unlike structures, 2.8 eV apart.", "In 11 random cases on flat metals, a wider cell changed barriers by a mean of 0.01 eV (3% of their mean size) and at most 0.07 eV, and adsorption energies by a mean of 0.04 eV (1% of their mean size) and at most 0.11 eV. In one more the two cells' lowest sites were unlike structures, 1.1 eV apart."], "meanings": "An adsorption energy is from the clean slab and the free atom, and is negative where the atom binds. A barrier for hopping is the highest saddle on the lowest route that was found from the adatom's lowest site to a copy of it, less that site's energy. A structure counts as rearranged, and not as a site, if an atom of the slab has left its place, or if the adatom lies over 2 Å below where it would touch the slab from above (by covalent radii).", "energies_eV": {"barrier for hopping, in the easiest direction": {"r²SCAN+rVV10": 0.513, "PBEsol": 0.646, "RPBE": 0.558}, "adsorption energy": {"r²SCAN+rVV10": -4.349, "PBEsol": -5.34, "RPBE": -4.059}}, "agreement_between_methods": ["The barrier for hopping spans 0.133 eV among these 3 methods, or 23% of their mean size.", "The adsorption energy spans 1.281 eV among these 3 methods, or 28% of their mean size.", "They agree on the sign of each energy that more than one of them gives."], "rates_per_second": {"about": "At 25, 100, 250 and 400 °C, for crossing one copy of that saddle from the site that its barrier counts from, by transition-state theory with no tunnelling or recrossing. Every method takes r²SCAN+rVV10's prefactors, which treat the adatom alone, on a held slab, as a quantum harmonic oscillator. The prefactors haven't been checked against measurements, and an error of 0.1 eV in a barrier changes a rate 49-fold at 25 °C and 5.6-fold at 400 °C.", "hopping, in the easiest direction": {"prefactor": "2.9e12, 2.8e12, 2.8e12, 2.8e12 (from vibrations of 2.0, 4.4 and 6.0 THz at the site, and 3.6 and 5.0 THz across the saddle)", "r²SCAN+rVV10": "6.1e3, 3.4e5, 3.2e7, 4.1e8", "PBEsol": "3.5e1, 5.4e3, 1.7e6, 4.1e7", "RPBE": "1.1e3, 8.3e4, 1.2e7, 1.9e8", "fastest_over_slowest": "1.8e2, 63, 19, 9.9"}}, "routes_in_r²SCAN+rVV10": {"barrier for hopping, in the easiest direction": "Routes of this height span the whole plane. On the corrected potential one of them has 2 moves, of 2.6 and 2.8 Å, and advances by (5.5, 0.0) Å."}, "sites_and_saddles_in_r²SCAN+rVV10": {"lowest site": {"place": "a long bridge (the lattice's own site)", "nearest_neighbours_A": "1 W at 2.39, 1 Mo at 2.39", "height_over_the_clean_slab's_outermost_atom_A": 1.76, "most_displaced_atom_of_the_slab": "Mo, by 0.06 Å", "adatom's_Bader_charge_e": -0.27, "adatom's_Hirshfeld_moment_muB": 1.93, "cell's_moment_muB": 1.74, "change_in_the_work_function_eV": -0.24, "atoms_around_the_adatom_A": "Co 0.00 0.00 0.00; W 0.92 1.30 -1.77; Mo -0.94 -1.33 -1.76; Mo -1.80 1.26 -1.71; Mo 1.79 -1.28 -1.71; Mo 0.00 -0.01 -3.92"}, "saddle of the hop": {"energy_over_the_lowest_site_eV": 0.513, "place": "a short bridge", "nearest_neighbours_A": "2 Mo at 2.40", "height_over_the_clean_slab's_outermost_atom_A": 1.92, "most_displaced_atom_of_the_slab": "Mo, by 0.07 Å", "adatom's_Bader_charge_e": -0.13, "adatom's_Hirshfeld_moment_muB": 2.03, "cell's_moment_muB": 1.96, "change_in_the_work_function_eV": -0.32, "adatom's_rough_share_of_the_motion_along_the_path": 0.98, "atoms_around_the_adatom_A": "Co 0.00 0.00 0.00; Mo 0.52 -1.33 -1.93; Mo -0.44 1.35 -1.93; Mo -2.20 -1.25 -1.88; W 2.28 1.27 -1.90; W -3.14 1.30 -1.93; Mo 3.22 -1.28 -1.90"}, "other site 1": {"energy_over_the_lowest_site_eV": 0.073, "place": "a long bridge (the lattice's own site)", "nearest_neighbours_A": "2 Mo at 2.39, 1 W at 2.69, 1 Mo at 2.87", "height_over_the_clean_slab's_outermost_atom_A": 1.76, "most_displaced_atom_of_the_slab": "Mo, by 0.08 Å", "adatom's_Bader_charge_e": -0.25, "adatom's_Hirshfeld_moment_muB": 1.98, "cell's_moment_muB": 1.77, "change_in_the_work_function_eV": -0.24, "atoms_around_the_adatom_A": "Co 0.00 0.00 0.00; Mo -1.04 -1.24 -1.76; Mo 0.83 1.40 -1.76; W 1.69 -1.19 -1.72; Mo -1.89 1.33 -1.70; Mo -0.11 0.07 -3.91; Mo -0.10 -3.78 -1.76; Mo 3.54 1.35 -1.76"}}, "clean_surface": {"work_function_eV": {"r²SCAN+rVV10": 4.82, "PBEsol": 4.77, "RPBE": 4.5}, "top_layer's_d_band_centre_from_the_Fermi_level_eV": {"r²SCAN+rVV10": {"Mo": -0.21, "W": -0.05}}}, "free_atom": {"moment_muB": {"r²SCAN+rVV10": 3.0, "PBEsol": 3.0, "RPBE": 3.0}}, "notes_on_the_results": {"doubts": ["The methods give the adatom unlike spins at its lowest site, with 1.9 μB in r²SCAN+rVV10, 0.5 μB in PBEsol and 1.2 μB in RPBE."]}, "run_times": ["r²SCAN+rVV10 relaxation of a bulk metal in the DFT code (1 atoms): 9 s on 8 vCPUs (AMD EPYC).", "r²SCAN+rVV10 relaxation of a clean slab (64 atoms): 380 s on 16 vCPUs (AMD EPYC).", "search for sites and paths on the learned potential PET-OMat-S v1.0.0 (65 atoms): 218 s on 8 vCPUs (Intel Xeon).", "r²SCAN+rVV10 single points that steer the search in the DFT code, 5 runs (65 atoms): 223 to 652 s each on 16 vCPUs (AMD EPYC, Intel Xeon).", "search for sites and paths on the learned potential PET-OMat-S v1.0.0, corrected to the DFT points so far, 2 runs (65 atoms): 251 to 369 s each on 8 vCPUs (AMD EPYC).", "r²SCAN+rVV10 points that settle a minimum, and its search for lower states, in the DFT code, 2 runs (65 atoms): 758 to 976 s each on 16 vCPUs (AMD EPYC, Intel Xeon).", "r²SCAN+rVV10 points that settle a saddle, and its search for lower states, in the DFT code, 2 runs (65 atoms): 882 to 1,352 s each on 16 vCPUs (AMD EPYC).", "r²SCAN+rVV10 single point of a clean slab, with the search for lower states, in the DFT code (64 atoms): 595 s on 16 vCPUs (AMD EPYC).", "r²SCAN+rVV10 states of a free atom in the DFT code (1 atoms): 152 s on 8 vCPUs (AMD EPYC).", "r²SCAN+rVV10 single points for the adatom's vibrations in the DFT code, 2 runs (65 atoms): 826 to 2,036 s each on 16 vCPUs (AMD EPYC, Intel Xeon).", "PBEsol relaxation of a bulk metal in the DFT code (1 atoms): 7 s on 8 vCPUs (AMD EPYC).", "PBEsol relaxation of a clean slab, 2 runs (64 atoms): 27 to 300 s each on 16 vCPUs (AMD EPYC).", "PBEsol single point of a clean slab, with the search for lower states, in the DFT code (64 atoms): 239 s on 16 vCPUs (AMD EPYC).", "PBEsol states of a free atom in the DFT code (1 atoms): 26 s on 8 vCPUs (AMD EPYC).", "PBEsol points that settle a minimum, and its search for lower states, in the DFT code, 2 runs (65 atoms): 377 to 600 s each on 16 vCPUs (AMD EPYC, Intel Xeon).", "PBEsol points that settle a saddle, and its search for lower states, in the DFT code, 2 runs (65 atoms): 466 to 1,303 s each on 16 vCPUs (Intel Xeon).", "RPBE relaxation of a bulk metal in the DFT code (1 atoms): 7 s on 8 vCPUs (AMD EPYC).", "RPBE relaxation of a clean slab, 2 runs (64 atoms): 34 to 243 s each on 16 vCPUs (AMD EPYC).", "RPBE single point of a clean slab, with the search for lower states, in the DFT code (64 atoms): 344 s on 16 vCPUs (AMD EPYC).", "RPBE states of a free atom in the DFT code (1 atoms): 30 s on 8 vCPUs (AMD EPYC).", "RPBE points that settle a minimum, and its search for lower states, in the DFT code, 2 runs (65 atoms): 561 to 828 s each on 16 vCPUs (Intel Xeon).", "RPBE points that settle a saddle, and its search for lower states, in the DFT code, 2 runs (65 atoms): 444 to 549 s each on 16 vCPUs (AMD EPYC)."]}